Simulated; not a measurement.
{"formula": "C8H20N22O6", "space_group": "P-1", "property": "effective masses", "method": {"name": "r²SCAN+rVV10 without spin–orbit coupling or phonons, as the bare bands' conductivity masses, averaged over each edge's carriers at 300 K", "program": "The DFT code and BoltzTraP2 26.3.1"}, "notes": ["A carrier's mass is the harmonic mean over directions.", "The distance to the next band is the least at one k-point, among the states within 0.1 eV of the edge.", "A density-of-states mass gives the effective density of states at 300 K, and can lie under the conductivity mass where a band isn't parabolic.", "Values are capped at 50 mₑ. A heavier mass is only rough, and the interpolation's noise can make it far too light.", "Coordinates of k are in the reciprocal axes of the conventional cell.", "The remaining notes are on the crystal's structure and ground state.", "In a crystal of molecules, the gap in r²SCAN+rVV10 was typically 35 to 45% narrower than by G₀W₀ in our tests."], "structure": {"cell": {"a": 6.355, "b": 7.823, "c": 10.07, "alpha": 87.91, "beta": 77.72, "gamma": 84.05}, "sites": [["C", "2i", 0.0189, 0.159, 0.117], ["C", "2i", 0.025, 0.5817, 0.9699], ["C", "2i", 0.1676, 0.8008, 0.529], ["C", "2i", 0.2583, 0.4849, 0.4797], ["H", "2i", -0.0017, 0.7982, 0.5798], ["H", "2i", 0.0108, 0.9164, 0.1936], ["H", "2i", 0.19, 0.9149, 0.4648], ["H", "2i", 0.2594, 0.0067, 0.1767], ["H", "2i", 0.2685, 0.7975, 0.6038], ["H", "2i", 0.3238, 0.8568, 0.835], ["H", "2i", 0.3987, 0.3007, 0.9263], ["H", "2i", 0.3996, 0.3793, 0.0776], ["H", "2i", 0.4078, 0.1718, 0.3249], ["H", "2i", 0.4659, 0.0126, 0.6639], ["O", "2i", 0.1917, 0.2503, 0.7755], ["O", "2i", 0.3282, 0.1686, 0.5678], ["O", "2i", 0.471, 0.0663, 0.2741], ["N", "2i", 0.1064, 0.0122, 0.159], ["N", "2i", 0.1284, 0.2928, 0.0606], ["N", "2i", 0.1895, 0.7933, 0.8823], ["N", "2i", 0.211, 0.4473, 0.6151], ["N", "2i", 0.2184, 0.6322, 0.9359], ["N", "2i", 0.2351, 0.6529, 0.4428], ["N", "2i", 0.2452, 0.2859, 0.6512], ["N", "2i", 0.278, 0.6656, 0.3067], ["N", "2i", 0.3172, 0.3948, 0.365], ["N", "2i", 0.3263, 0.5111, 0.2623], ["N", "2i", 0.3532, 0.2821, 0.0287]], "relaxed_in": "r²SCAN+rVV10", "starting_structure": "a measured one from the Crystallography Open Database"}, "values": {"electron_mass_mₑ": 20, "electron_masses_by_direction_mₑ": {"at 4° from a": 9.7, "at 6° from the normal to the ac plane": 25, "at 5° from the normal to the ab plane": "over 50"}, "electron_density_of_states_mass_mₑ": 11, "effective_density_of_conduction_states_at_300_K_per_cm3": 9.7e+20, "conduction_bottom_at": "zone-boundary point k = (0.5, 0.5, 0)", "distance_to_the_next_conduction_band_eV": 0.04, "hole_mass_mₑ": 4.0, "hole_masses_by_direction_mₑ": {"along b": 1.4, "at 8° from a": "over 50", "at 4° from the normal to the ab plane": "over 50"}, "hole_density_of_states_mass_mₑ": 7.8, "effective_density_of_valence_states_at_300_K_per_cm3": 5.5e+20, "valence_top_at": "zone-boundary point k = (0, 0, 0.5)", "distance_to_the_next_valence_band_eV": 0.28}, "ground_state": {"method": "r²SCAN+rVV10", "program": "dft", "energy_above_hull_meV_per_atom": 346, "magnetic_order": "none"}, "notes_on_the_results": {"notes": ["Electrons, whose edge lies at the zone-boundary point k = (0.5, 0.5, 0): 9.66 mₑ at 4° from a, 25.3 at 6° from the normal to the ac plane and 210 at 5° from the normal to the ab plane, with a harmonic mean of 20.3. Their density-of-states mass, with all bands and valleys, is 11.4 mₑ. At the edge's own wavevector, the next band lies 0.13 eV higher. Among the states within 0.1 eV of the edge, that vertical distance falls to about 0.04 eV.", "Holes, whose edge lies at the zone-boundary point k = (0, 0, 0.5): 1.35 mₑ along b, 74 at 8° from a and 480 at 4° from the normal to the ab plane, with a harmonic mean of 3.95. Their density-of-states mass, with all bands and valleys, is 7.81 mₑ. At the edge's own wavevector, the next band lies 0.40 eV lower. Among the states within 0.1 eV of the edge, that vertical distance falls to about 0.28 eV."], "on_the_method": {"known_error": "We have no test on crystals of molecules or on bands as narrow as its electrons' and holes', whose masses depend strongly on the functional, and whose real carriers often hop as small polarons."}}, "run_times": {"this_property": ["r²SCAN+rVV10 single point with band energies, 5 runs (56 atoms, 24 k-points): from 20 s (bands at 269 k-points) to 47 s (bands at 58 k-points) on 16 vCPUs, summing to 3.0 min.", "BoltzTraP2, band interpolation and Boltzmann transport (56 atoms, 5 bands, 595 irreducible k-points): 5 s on 4 vCPUs (AMD EPYC).", "Together these used 49 vCPU-minutes."]}}